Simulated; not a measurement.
{"formula": "ZnMo2O4", "space_group": "Fd-3m", "property": "shifts of the vibrations at Γ with pressure", "method": {"name": "harmonic modes at Γ, from force constants by displacements in r²SCAN+U, in cells with 2% less and more volume, with the shape and atoms relaxed, in the same magnetic order", "program": "The DFT code, with our own scripts for the modes and their slopes", "known_error": "We haven't tested a magnet's slopes against measurement, but in 14 insulators without moments, half of 62 measured slopes, all under 10 cm⁻¹ per GPa, were met within 0.4."}, "notes": ["A Grüneisen parameter is −d ln ν/d ln V, and a slope is that times the frequency over the bulk modulus, both at zero pressure and 0 K.", "In our tests, two codes' Grüneisen parameters differed by up to 0.15 for lines above 170 cm⁻¹, and mostly by up to 0.4 for those from 90 to 150, and none under 90 was compared. For a line near 90 cm⁻¹ that pressure softens fast, they were −5.9 and −4.4.", "Polar modes are taken at their transverse frequencies.", "The magnetic order lowers the symmetry, and so splits some lines. Their means are given.", "The remaining notes are on the crystal's structure and ground state.", "The gap in r²SCAN+U may be too narrow, but a U on Mo or W can also open a gap in a crystal that is really a metal.", "r²SCAN+U can choose the wrong magnetic order, or give one to a crystal that really has none."], "caution": "Some of these results are doubtful; see the notes after them.", "values": {"highest_mode_slope_cm-1_per_GPa": 6.2, "highest_mode_gruneisen_parameter": 1.7, "least_gruneisen_parameter_of_modes_from_50_cm-1": -0.5, "modes": [{"frequency_cm-1": 149, "symmetry": "T1u", "allowed_in": "infrared", "gruneisen_parameter": -0.5, "slope_cm-1_per_GPa": -0.4, "kinetic_energy_and_motion": "Mo 46%, Zn 43%"}, {"frequency_cm-1": 151, "symmetry": "T2u", "allowed_in": "neither Raman nor infrared", "gruneisen_parameter": -0.1, "slope_cm-1_per_GPa": -0.1, "kinetic_energy_and_motion": "Mo 87%"}, {"frequency_cm-1": 177, "symmetry": "T2g", "allowed_in": "Raman", "gruneisen_parameter": 1.41, "slope_cm-1_per_GPa": 1.5, "kinetic_energy_and_motion": "Zn 96%"}, {"frequency_cm-1": 220, "symmetry": "Eu", "allowed_in": "neither Raman nor infrared", "gruneisen_parameter": 0.39, "slope_cm-1_per_GPa": 0.5, "kinetic_energy_and_motion": "Mo 96%"}, {"frequency_cm-1": 261, "symmetry": "T1u", "allowed_in": "infrared", "gruneisen_parameter": 1.75, "slope_cm-1_per_GPa": 2.7, "kinetic_energy_and_motion": "Mo 58%, Zn 36%"}, {"frequency_cm-1": 281, "symmetry": "A2u", "allowed_in": "neither Raman nor infrared", "gruneisen_parameter": 0.01, "slope_cm-1_per_GPa": 0.0, "kinetic_energy_and_motion": "Mo 92%"}, {"frequency_cm-1": 417, "symmetry": "Eu", "allowed_in": "neither Raman nor infrared", "gruneisen_parameter": 1.07, "slope_cm-1_per_GPa": 2.6, "kinetic_energy_and_motion": "O 96%"}, {"frequency_cm-1": 420, "symmetry": "T2u", "allowed_in": "neither Raman nor infrared", "gruneisen_parameter": 1.2, "slope_cm-1_per_GPa": 3.0, "kinetic_energy_and_motion": "O 87%"}, {"frequency_cm-1": 425, "symmetry": "T1g", "allowed_in": "neither Raman nor infrared", "gruneisen_parameter": 0.95, "slope_cm-1_per_GPa": 2.4, "kinetic_energy_and_motion": "O 100%"}, {"frequency_cm-1": 434, "symmetry": "Eg", "allowed_in": "Raman", "gruneisen_parameter": 0.96, "slope_cm-1_per_GPa": 2.5, "kinetic_energy_and_motion": "O 100%"}, {"frequency_cm-1": 441, "symmetry": "T1u", "allowed_in": "infrared", "gruneisen_parameter": 1.12, "slope_cm-1_per_GPa": 2.9, "kinetic_energy_and_motion": "O 78%, Mo 22%"}, {"frequency_cm-1": 477, "symmetry": "T2g", "allowed_in": "Raman", "gruneisen_parameter": 1.63, "slope_cm-1_per_GPa": 4.6, "kinetic_energy_and_motion": "O 97%"}, {"frequency_cm-1": 550, "symmetry": "T1u", "allowed_in": "infrared", "gruneisen_parameter": 2.03, "slope_cm-1_per_GPa": 6.6, "kinetic_energy_and_motion": "O 85%; stretches Zn–O"}, {"frequency_cm-1": 552, "symmetry": "T2g", "allowed_in": "Raman", "gruneisen_parameter": 1.48, "slope_cm-1_per_GPa": 4.8, "kinetic_energy_and_motion": "O 99%"}, {"frequency_cm-1": 591, "symmetry": "A2u", "allowed_in": "neither Raman nor infrared", "gruneisen_parameter": 1.91, "slope_cm-1_per_GPa": 6.7, "kinetic_energy_and_motion": "O 92%; stretches Zn–O"}, {"frequency_cm-1": 624, "symmetry": "A1g", "allowed_in": "Raman", "gruneisen_parameter": 1.7, "slope_cm-1_per_GPa": 6.2, "kinetic_energy_and_motion": "O 100%; stretches Zn–O"}], "bulk_modulus_GPa": 169}, "structure": {"origin_choice": 2, "cell": {"a": 8.763}, "sites": [["Zn", "8a", 0.125, 0.125, 0.125], ["Mo", "16d", 0.5, 0.5, 0.5], ["O", "32e", 0.2558, 0.2558, 0.2558]], "relaxed_in": "r²SCAN+U (U = 2.7 eV on Mo)", "starting_structure": "a calculated one from the Materials Project"}, "ground_state": {"method": "r²SCAN+U", "program": "dft", "energy_above_hull_meV_per_atom": 0, "magnetic_order": "antiferromagnetic"}, "notes_on_the_results": {"notes": ["In frozen waves, with the same functional and other k-points, the mode nearest to the one at 220 cm⁻¹ lies at 230, so that frequency is doubtful.", "A separate calculation of its harmonic spectrum, by frozen waves, found no imaginary mode at its own wavevectors.", "The remaining notes are on the crystal's structure and ground state.", "The crystal's relaxation began in space group R-3m with 14 atoms in the primitive cell, and ended within 0.03 Å of the higher symmetry of space group Fd-3m.", "In its magnetic order, a distortion strains the crystal by up to 0.9% and shifts atoms by up to 0.04 Å, which is averaged out in the structure that is given.", "A U works against bonds between atoms of Mo or W, and favours moments in their place. In this crystal, atoms of Mo or W have moments, and their polyhedra share edges or faces. Not all such neighbours really bond. But if these do, their moments, their couplings and the gap may be false, and a form with shorter bonds may be more stable. An oxide may also seem much more stable than it is: of 36 with such moments, the U lowered the energy above the hull in 28, and by over 100 meV per atom in 11."]}, "run_times": {"this_property": ["r²SCAN+U relaxation in a fixed cell, 7 runs (28 atoms, 120 k-points, spin-polarised): from 37 s (1 step) to 81 s (5 steps) on 16 vCPUs (AMD EPYC), summing to 7.2 min.", "r²SCAN+U finite-difference Γ-point phonons with their ground state, 3 runs (28 atoms, 48 k-points, spin-polarised): 51 to 56 min each on 16 vCPUs (AMD EPYC), summing to 2.7 h.", "Together these used 45 vCPU-hours."]}}